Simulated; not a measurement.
{"formula": "CaRhAs2", "space_group": "P4/nmm", "property": "orbital make-up of the electronic states", "method": {"name": "r²SCAN, with Löwdin's projections of the states", "program": "our DFT code", "known_error": "In our tests on 61 crystals, our DFT code and VASP agreed within 0.05 eV on a centre and 1 point on a share nine times in ten, but another choice of orbitals often changes a share by 10 to 60% of itself, and typically moves a centre by 0.1 eV, or by 0.3 for an early metal's d and 0.7 for a metal's p."}, "notes": ["Our DFT code projects the states on free atoms' orbitals, made orthogonal by Löwdin's method, and our own script averages over energy, so counts and shares are approximate.", "A shell's centre is the mean energy of the middle 80% of its filled states, over all its element's atoms, and its marks are the means around their 10% and 90% points. Its count includes its share of the bonds, so a formally empty shell has one too.", "Energies are from the Fermi level, and states are counted down to −12 eV, or −17 for As 4s and As 4p. A shell may have gaps between its marks, so its centre is a mean and needn't be a level. Weight in a distant band can pull a mark far out, and the centre too.", "Densities of states are of both spins, and are converged to about 5%, except beside narrow peaks and in dips. Those at the Fermi level are averaged over about 0.1 eV, so beside a steep edge they take in its tail.", "The rest of the states lies in shells that aren't named, such as most elements' outer s, or in no orbital, as between the atoms. Most metals' empty p shells aren't projected on, so their neighbours' counts and shares take in part of that weight.", "The empty d shell of Ca is projected on for the shares, and not for the counts.", "The d shell of Ca is wide enough to take in part of the neighbours' states, so its weight at the Fermi level can be too high."], "structure": {"origin_choice": 2, "cell": {"a": 4.003, "c": 10.035}, "sites": [["Ca", "2c", 0.25, 0.25, 0.2753], ["Rh", "2a", 0.75, 0.25, 0], ["As", "2b", 0.75, 0.25, 0.5], ["As", "2c", 0.25, 0.25, 0.8592]], "relaxed_in": "r²SCAN", "starting_structure": "a calculated one from the Alexandria database"}, "values": {"filled_shells": {"Rh 4d": {"electrons_per_atom": 8.2, "centre_eV": -3.51, "lower_mark_eV": -5.7, "upper_mark_eV": -1.7}, "As 4s": {"electrons_per_atom": 1.7, "centre_eV": -11.25, "lower_mark_eV": -12.7, "upper_mark_eV": -5.8}, "As 4p": {"electrons_per_atom": 3.8, "centre_eV": -3.44, "lower_mark_eV": -6.2, "upper_mark_eV": -0.9}}, "states_at_the_fermi_level_per_eV_per_atom": 0.51, "mean_states_per_eV_per_atom_in_ranges_from_the_fermi_level": {"−1.5 to 0 eV": 0.37, "−0.3 to 0 eV": 0.38, "0 to 0.3 eV": 0.6, "0 to 1.5 eV": 0.55}, "shares_at_the_fermi_level_percent": {"As 4p": 40, "Rh 4d": 38, "Ca 3d": 15, "As 4s": 2, "the rest": 5}, "states_at_the_fermi_level_per_eV_per_atom_of_its_element": {"Ca 3d": 0.3, "Rh 4d": 0.78, "As 4s": 0.022, "As 4p": 0.41}}, "ground_state": {"method": "r²SCAN", "program": "our DFT code", "energy_above_hull_meV_per_atom": 70, "magnetic_order": "none"}, "notes_on_the_results": {"notes": ["Within 1.5 eV of the Fermi level the density of states, per eV and atom and averaged over about 0.1 eV, is highest (0.72) at +0.40 eV. It stays above half of that from −0.18 to +1.33 eV. Within 1.5 eV of the Fermi level it is lowest (0.23) at the upper end of that range.", "The remaining notes are on the crystal's structure and ground state.", "Another structure of this formula, one from Alexandria in space group Pnma, lies 17 meV per atom below the crystal."]}, "run_times": {"this_property": ["Our DFT code, r²SCAN single point with density of states, 2 runs (8 atoms, 324 k-points, 1,792-point k-mesh for the density of states): 20 to 27 s each on 16 vCPUs (Intel Xeon).", "Of these, the runs added for the analysis of the shells (methods run: r²SCAN) used 7.2 vCPU-minutes.", "Of these, the runs added for the analysis of the Fermi level (methods run: r²SCAN) used 5.3 vCPU-minutes.", "A calculation may also rest on runs that weren't added for it."]}}